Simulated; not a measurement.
{"material": "amorphous C₆₅Si₃₅ at 2.462 g/cm³", "nominal_atomic_percent": {"C": 65.0, "Si": 35.0}, "how_its_cells_were_made": "Learned potentials (NEPs) cooled 6 melts of about 100 atoms (starting temperature 3700 to 4200 K) at 8.1 to 140 K/ps, at the stated density. Of several coolings of each, the amorphous one of lowest energy was annealed by the learned potential PET-MAD. The amorphous ones were 2 from NEP89 and 1 from the NEP fitted to PBEsol. VASP, in r²SCAN+rVV10 without spin, then relaxed each glass's atoms at 0 K. Springs hindered gas molecules from forming while it was hot. The density is an input. So fast a quench leaves far more dangling bonds than a real film has, and the composition may really crystallise or unmix.", "cell": "Number 1 of 3. One cell's values scatter about the glass's.", "atoms_in_the_cell": {"C": 65, "Si": 35}, "structure": {"method": "A learned potential's quench, last relaxed in r²SCAN+rVV10 by our DFT code.", "cubic_cell_side_angstrom": 10.596, "positions_angstrom": {"C": [[8.32, 10.58, 3.07], [2.41, 2.05, 4.82], [2.31, 10.03, 3.84], [4.43, 4.53, 1.86], [5.98, 8.35, 5.24], [3.96, 3.63, 0.8], [9.93, 7.23, 1.45], [3.75, 4.12, 4.1], [3.44, 7.16, 7.78], [4.59, 2.33, 0.52], [7.73, 3.73, 5.28], [7.76, 8.94, 6.83], [5.6, 6.59, 8.65], [7.44, 7.82, 7.61], [3.98, 1.0, 0.32], [7.18, 4.69, 9.54], [7.5, 4.06, 3.89], [3.96, 7.35, 6.47], [0.16, 9.53, 6.47], [6.73, 5.49, 1.44], [1.45, 7.4, 2.91], [9.14, 0.03, 9.14], [2.4, 3.87, 8.74], [5.76, 2.33, 8.6], [4.83, 10.39, 0.0], [1.97, 7.51, 7.7], [5.12, 4.06, 4.41], [9.05, 3.12, 7.92], [7.76, 4.06, 0.05], [2.15, 10.01, 0.3], [3.37, 6.46, 10.23], [6.17, 4.37, 3.54], [6.21, 6.34, 0.47], [8.13, 4.88, 1.33], [2.61, 0.69, 0.62], [3.02, 3.46, 5.25], [5.79, 4.83, 2.27], [8.02, 2.58, 0.16], [6.23, 0.03, 10.17], [0.23, 8.3, 3.5], [0.73, 9.89, 3.62], [9.6, 7.96, 2.57], [5.33, 3.73, 5.77], [0.76, 9.62, 0.65], [0.16, 3.11, 5.11], [2.26, 7.54, 10.37], [7.05, 9.18, 5.61], [6.67, 3.76, 6.24], [4.3, 9.05, 10.55], [8.54, 4.1, 2.78], [2.92, 8.92, 10.45], [9.19, 0.82, 2.43], [1.39, 4.2, 7.88], [6.13, 7.25, 7.47], [6.68, 6.13, 9.67], [9.81, 6.16, 9.29], [4.19, 6.66, 8.89], [4.09, 3.34, 6.31], [4.43, 7.81, 2.52], [3.31, 4.6, 2.86], [1.69, 1.49, 1.54], [5.35, 7.57, 6.3], [0.97, 1.93, 4.97], [0.92, 4.74, 0.86], [8.89, 0.86, 5.78]], "Si": [[6.3, 1.93, 10.4], [2.89, 1.23, 3.08], [2.18, 6.86, 5.91], [9.7, 5.88, 5.85], [0.08, 9.6, 9.5], [10.23, 4.57, 3.95], [0.03, 0.27, 5.13], [9.39, 1.99, 9.47], [9.07, 10.19, 7.21], [3.32, 0.36, 5.32], [8.2, 7.32, 9.23], [0.49, 2.84, 0.81], [5.15, 0.47, 3.87], [2.6, 4.64, 10.45], [3.47, 0.31, 7.64], [0.72, 7.36, 9.07], [2.94, 8.38, 3.21], [0.3, 0.18, 2.0], [7.12, 3.53, 8.04], [7.83, 9.56, 10.34], [3.9, 2.72, 8.02], [7.45, 0.25, 4.71], [9.13, 2.7, 6.05], [5.78, 0.46, 8.28], [7.96, 8.91, 2.28], [1.51, 4.46, 6.0], [9.77, 5.7, 0.53], [5.72, 8.71, 3.4], [4.69, 7.32, 0.78], [1.05, 7.84, 1.16], [10.1, 4.77, 7.99], [0.15, 7.93, 5.4], [1.57, 9.44, 7.72], [9.03, 2.54, 1.84], [1.5, 5.32, 2.63]]}}, "density": {"method": "It's an input.", "g_per_cm3": 2.46}, "pressure": {"method": "The static pressure at that density, in r²SCAN+rVV10 by our DFT code.", "known_error": "It was within 1.5 GPa of VASP's in 19 films. It depends on the quench, and isn't a prediction of a deposited film's stress.", "gpa": -6.2}, "thermal_conductivity": {"method": "Calculated by the harmonic theory of Allen and Feldman, in r²SCAN+rVV10 without spin, by our plane-wave PAW DFT code. That relaxed the cell's atoms again at its volume, to 0.003 eV/Å, and found its force constants by perturbation theory, at 500 eV and the k-point (¼, ¼, ¼). They were interpolated to 4×4×4 wavevectors. The long-ranged forces of the Born charges are left out in this cell, where the filled and empty levels at that k-point, which may be a defect's, lie within 0.5 eV, and the levels there are smeared by 0.05 eV. A mode's diffusivity sums its couplings to the others by the heat flux, and we gave that sum's delta function a Gaussian's standard deviation of 1.8 meV, which is four spacings of the lower half of the modes. The modes have Bose–Einstein statistics, and the structure is frozen at every temperature. Anharmonicity, the long free paths of sound waves, any electrons' heat and a film's interfaces are left out.", "known_error": "It failed its check, and can read far too low. For 17 films of silicon nitride, silicon and carbon at room temperature, it gave a median 0.7 of the measured value, and 0.4 to 1.0 for eight in ten. It told them apart no better than one constant does. Hydrogenated silicon came out at a third of the measured value, and a bulk diamond-like carbon at under a tenth. Three carbon films read 0.8 to 1.5 at room temperature, and 0.4 to 0.9 at 100 K.", "cautions": ["Some of these results are doubtful; see the notes after them."], "at_300_k_w_per_m_k": 1.04, "along_x_y_and_z_at_300_k_w_per_m_k": [1.21, 0.857, 1.05], "by_temperature_w_per_m_k": {"100 K": 0.437, "150 K": 0.678, "200 K": 0.846, "250 K": 0.959, "300 K": 1.04, "400 K": 1.13, "500 K": 1.19, "600 K": 1.22}, "notes_on_the_results": {"cautions": ["In this cell, halving or doubling the Gaussian changes the value at 100 K by 19%."]}}, "notes_on_the_results": {"remarks": ["3 of the 6 melts ended with crystallites or stacked layers, and are left out."]}, "run_times": ["r²SCAN+rVV10 relaxation, perturbation theory and Allen–Feldman sums in our DFT code (100 atoms): 425 s on 16 vCPUs (AMD EPYC)."]}